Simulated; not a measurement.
{"material": "amorphous GaLuO₃ on 4H-SiC", "family": "amorphous insulators on GaN and silicon carbide", "design": {"channel": "4H-SiC", "host": "Ga", "guest": "Lu", "share": 0.5, "nitrogen": 0}, "what": "one cell of amorphous GaLuO₃", "formula": "Ga22Lu22O66", "method": "Quenched from the melt with the learned potential PET-MAD, which also gave the vibrations, and relaxed with its cell in r²SCAN (our DFT code). The gap with vibrations is from one snapshot, so its difference from the gap at rest is noisy. A gap is at Γ. It passes over one filled level for every 20 anions, and up to as many empty ones that are spread over fewer than ten atoms. The optical permittivity is from r²SCAN in VASP.", "check_against_measurements": {"summary": "Barriers for holes were compared with 18 photoemission values from three groups, mostly of simple oxides on GaN. A change of insulator within one group's values was 0.63 eV off, against 1.03 eV for predicting no change, but among the metal oxides alone it was hardly better than predicting no change. Barriers for electrons failed the same check (1.6 eV off, no better than no change), and oxynitrides, the interface's own dipole and the other properties are unchecked.", "properties": {"barrier for holes": {"bar": "missed, with an error in a change of 0.63 eV, where 0.5 was allowed and predicting no change gives 1.03", "least_change_taken_as_resolved": "0.65 eV"}}, "failed": {"barrier for electrons": "an error in a change of 1.63 eV, against a bar of 0.50 and 1.60 for predicting no change"}}, "known_limit": "Against 12 measured cases on GaN and SiC, ten of this method's conduction edges were within about 0.8 eV, as often high as low. MgO's was about 3 eV too low, and that of an oxide of Al and Ti 1.5 eV too high. So a change in the barrier for electrons between insulators was no better than predicting none.", "caveats": ["By our own rule, a cell is partly crystallised if its cations' strongest Bragg peak is over half a perfect crystal's. Glassy ones have 0.15 to 0.4 of it, and some lie between.", "The hybrid's gaps of these glasses can miss those of real films by about 2 eV either way. Silica's is 9.9 eV against a measured 8.9 (Afanas'ev and Stesmans, 2000), and MgO's barriers on GaN are 2.3 eV for holes and 0.1 for electrons, against a measured 1.2 and 2.8 (Supardan and colleagues, 2019)."], "quench_ps": 15.0, "partly_crystallised": false, "density_g_cm3": 7.337, "optical_permittivity_zz": 3.521, "gap_ev": {"r2scan": 3.265, "hse06": 4.475, "dielectric_dependent_pbe0": 5.547, "dielectric_dependent_pbe0_with_vibrations": 5.247}, "cations": {"Ga": {"anions_around": 4.318, "median_bond_angstrom": 1.872}, "Lu": {"anions_around": 6.5, "median_bond_angstrom": 2.25}}, "largest_force_left_ev_angstrom": 0.062, "structure_from_learned_potential": {"lattice_angstrom": [[11.333, 0.0, 0.0], [0.0, 11.333, 0.0], [0.0, 0.0, 11.333]], "sites_fractional": [["O", 0.6929, 0.3129, 0.166], ["Lu", 0.8873, 0.6649, 0.6821], ["O", 0.0228, 0.5421, 0.3146], ["O", 0.6971, 0.1207, 0.9806], ["O", 0.1721, 0.5008, 0.9464], ["Lu", 0.0656, 0.1439, 0.2019], ["Lu", 0.6236, 0.4988, 0.213], ["Lu", 0.3993, 0.05, 0.7376], ["Ga", 0.6139, 0.9288, 0.2889], ["O", 0.7956, 0.2869, 0.7344], ["Ga", 0.2631, 0.5207, 0.8154], ["O", 0.5611, 0.1572, 0.6806], ["O", 0.7301, 0.5573, 0.0643], ["O", 0.6197, 0.908, 0.1162], ["O", 0.7784, 0.1347, 0.5043], ["O", 0.0153, 0.0405, 0.4585], ["Ga", 0.3594, 0.3455, 0.1512], ["O", 0.2709, 0.6994, 0.2652], ["Lu", 0.9016, 0.607, 0.1623], ["O", 0.323, 0.6572, 0.0341], ["Ga", 0.4164, 0.7558, 0.2037], ["Ga", 0.459, 0.5736, 0.999], ["Ga", 0.7251, 0.1509, 0.6573], ["O", 0.1636, 0.8435, 0.9738], ["O", 0.2258, 0.6806, 0.7918], ["O", 0.4876, 0.807, 0.3418], ["O", 0.3472, 0.2251, 0.0435], ["Ga", 0.3216, 0.4763, 0.5443], ["O", 0.4745, 0.4437, 0.0994], ["O", 0.7665, 0.6196, 0.5302], ["Lu", 0.1497, 0.8588, 0.1807], ["Ga", 0.8462, 0.9045, 0.7933], ["O", 0.7241, 0.6446, 0.8107], ["O", 0.9882, 0.9684, 0.1973], ["O", 0.3406, 0.2378, 0.7958], ["Lu", 0.4502, 0.1963, 0.4336], ["O", 0.8386, 0.779, 0.1216], ["Ga", 0.8617, 0.2912, 0.1488], ["O", 0.5846, 0.4747, 0.6537], ["O", 0.0845, 0.2671, 0.905], ["Ga", 0.2187, 0.5971, 0.1415], ["O", 0.8202, 0.0596, 0.7492], ["O", 0.3706, 0.2462, 0.2772], ["O", 0.931, 0.4978, 0.7626], ["Lu", 0.9575, 0.2163, 0.4722], ["Ga", 0.0478, 0.4034, 0.9918], ["Ga", 0.7255, 0.1778, 0.3489], ["Ga", 0.2903, 0.7554, 0.6616], ["O", 0.5386, 0.5474, 0.3883], ["O", 0.3541, 0.8842, 0.1231], ["O", 0.1077, 0.2599, 0.3611], ["Lu", 0.784, 0.484, 0.8912], ["O", 0.0, 0.6291, 0.5355], ["Ga", 0.4892, 0.687, 0.4526], ["Lu", 0.8312, 0.9753, 0.0877], ["O", 0.2086, 0.8134, 0.5411], ["O", 0.7871, 0.5275, 0.3099], ["O", 0.2103, 0.059, 0.8201], ["Lu", 0.1445, 0.6708, 0.4261], ["O", 0.5664, 0.754, 0.5805], ["O", 0.0651, 0.8219, 0.3509], ["O", 0.2189, 0.0207, 0.2807], ["O", 0.8739, 0.2367, 0.3044], ["Lu", 0.3547, 0.8257, 0.9319], ["Ga", 0.6043, 0.9892, 0.9674], ["O", 0.0181, 0.3549, 0.1479], ["O", 0.816, 0.8412, 0.6363], ["O", 0.3058, 0.0989, 0.5617], ["O", 0.7293, 0.8439, 0.3823], ["O", 0.5366, 0.6632, 0.1417], ["Lu", 0.3661, 0.0718, 0.1745], ["O", 0.0353, 0.2623, 0.6405], ["Ga", 0.7162, 0.7789, 0.5271], ["Lu", 0.9061, 0.9242, 0.3623], ["O", 0.867, 0.3995, 0.5125], ["O", 0.505, 0.0503, 0.3146], ["Lu", 0.1874, 0.98, 0.4598], ["O", 0.2213, 0.4896, 0.4232], ["O", 0.9505, 0.9914, 0.9181], ["O", 0.9488, 0.5379, 0.9887], ["Lu", 0.5034, 0.338, 0.7521], ["Lu", 0.5549, 0.6425, 0.7378], ["O", 0.3837, 0.8594, 0.7388], ["O", 0.9542, 0.7774, 0.8169], ["Ga", 0.6676, 0.2766, 0.0101], ["O", 0.2304, 0.4422, 0.1828], ["Lu", 0.2225, 0.256, 0.65], ["O", 0.8348, 0.326, 0.9812], ["O", 0.3916, 0.3317, 0.5611], ["O", 0.5131, 0.7132, 0.9139], ["O", 0.6138, 0.3724, 0.8977], ["O", 0.2277, 0.4459, 0.6789], ["Ga", 0.1101, 0.987, 0.9282], ["Ga", 0.2361, 0.1922, 0.9278], ["Lu", 0.9004, 0.1766, 0.8821], ["Ga", 0.8997, 0.5456, 0.4339], ["O", 0.4547, 0.9996, 0.918], ["Ga", 0.9192, 0.3727, 0.6678], ["O", 0.1729, 0.0791, 0.0539], ["Lu", 0.6792, 0.7364, 0.0208], ["O", 0.6155, 0.2857, 0.4049], ["O", 0.726, 0.8916, 0.911], ["O", 0.7506, 0.0358, 0.2675], ["Lu", 0.6681, 0.4531, 0.4914], ["Ga", 0.1257, 0.4105, 0.3097], ["O", 0.9156, 0.1489, 0.0818], ["O", 0.0811, 0.6802, 0.1185], ["Lu", 0.072, 0.681, 0.923], ["O", 0.3712, 0.6336, 0.5677], ["O", 0.4239, 0.5098, 0.8408]]}, "structure_after_r2scan": {"lattice_angstrom": [[11.361, 0.045, 0.233], [0.045, 11.47, -0.092], [0.233, -0.092, 11.19]], "sites_fractional": [["O", 0.6981, 0.3197, 0.165], ["Lu", 0.882, 0.6635, 0.6837], ["O", 0.0246, 0.5447, 0.3092], ["O", 0.6885, 0.1181, 0.9929], ["O", 0.1754, 0.5085, 0.9578], ["Lu", 0.0625, 0.146, 0.198], ["Lu", 0.6233, 0.5024, 0.2094], ["Lu", 0.4013, 0.0497, 0.7367], ["Ga", 0.6104, 0.9263, 0.2904], ["O", 0.7903, 0.2827, 0.7244], ["Ga", 0.2669, 0.5237, 0.8213], ["O", 0.562, 0.1532, 0.6726], ["O", 0.7328, 0.5644, 0.0652], ["O", 0.6139, 0.904, 0.1169], ["O", 0.7878, 0.1204, 0.4964], ["O", 0.0226, 0.045, 0.4662], ["Ga", 0.3624, 0.3467, 0.1606], ["O", 0.2632, 0.6996, 0.2631], ["Lu", 0.8992, 0.6138, 0.1601], ["O", 0.3234, 0.6606, 0.034], ["Ga", 0.4109, 0.7554, 0.2055], ["Ga", 0.4587, 0.5742, 0.0011], ["Ga", 0.7267, 0.1458, 0.6516], ["O", 0.1622, 0.8482, 0.9707], ["O", 0.2268, 0.6796, 0.7933], ["O", 0.4837, 0.8009, 0.3449], ["O", 0.3435, 0.2227, 0.0576], ["Ga", 0.3119, 0.4726, 0.5522], ["O", 0.4745, 0.4448, 0.1016], ["O", 0.7646, 0.6193, 0.5308], ["Lu", 0.1448, 0.8608, 0.1827], ["Ga", 0.8495, 0.9073, 0.788], ["O", 0.7232, 0.6417, 0.8144], ["O", 0.9844, 0.9727, 0.2007], ["O", 0.3509, 0.2353, 0.8068], ["Lu", 0.451, 0.1964, 0.444], ["O", 0.8412, 0.7815, 0.1061], ["Ga", 0.8645, 0.2893, 0.1421], ["O", 0.5918, 0.4682, 0.6529], ["O", 0.0997, 0.2748, 0.8925], ["Ga", 0.2127, 0.5955, 0.1349], ["O", 0.8198, 0.0599, 0.7462], ["O", 0.3805, 0.2491, 0.2858], ["O", 0.9256, 0.4972, 0.7586], ["Lu", 0.962, 0.2177, 0.4706], ["Ga", 0.0524, 0.4061, 0.988], ["Ga", 0.7298, 0.1732, 0.3482], ["Ga", 0.291, 0.7553, 0.6609], ["O", 0.5412, 0.5438, 0.389], ["O", 0.3513, 0.8841, 0.1271], ["O", 0.1074, 0.2652, 0.3552], ["Lu", 0.7836, 0.4833, 0.8953], ["O", 0.9976, 0.6252, 0.5352], ["Ga", 0.4879, 0.6822, 0.4547], ["Lu", 0.8322, 0.9767, 0.0844], ["O", 0.2127, 0.814, 0.5396], ["O", 0.7877, 0.5276, 0.3087], ["O", 0.2086, 0.0694, 0.8094], ["Lu", 0.1422, 0.6767, 0.4261], ["O", 0.5641, 0.75, 0.5821], ["O", 0.0553, 0.824, 0.3559], ["O", 0.2145, 0.0244, 0.2805], ["O", 0.8787, 0.227, 0.2981], ["Lu", 0.3564, 0.826, 0.9332], ["Ga", 0.6018, 0.9882, 0.9703], ["O", 0.0194, 0.3495, 0.14], ["O", 0.8156, 0.8399, 0.6318], ["O", 0.3055, 0.1021, 0.5657], ["O", 0.7268, 0.8473, 0.3831], ["O", 0.5327, 0.6626, 0.1387], ["Lu", 0.369, 0.0706, 0.1816], ["O", 0.0285, 0.2595, 0.6466], ["Ga", 0.7144, 0.7768, 0.526], ["Lu", 0.9025, 0.9368, 0.3741], ["O", 0.8703, 0.3985, 0.5056], ["O", 0.4975, 0.0439, 0.3228], ["Lu", 0.1925, 0.9831, 0.464], ["O", 0.2162, 0.4938, 0.4314], ["O", 0.9551, 0.994, 0.9042], ["O", 0.9501, 0.5365, 0.9866], ["Lu", 0.5096, 0.3343, 0.753], ["Lu", 0.5585, 0.6344, 0.7355], ["O", 0.3745, 0.8641, 0.7385], ["O", 0.9533, 0.7775, 0.8122], ["Ga", 0.6712, 0.2743, 0.0088], ["O", 0.2328, 0.4453, 0.1862], ["Lu", 0.2147, 0.2516, 0.6767], ["O", 0.8371, 0.3206, 0.9705], ["O", 0.3873, 0.3328, 0.5716], ["O", 0.512, 0.7125, 0.9097], ["O", 0.6158, 0.3712, 0.9006], ["O", 0.2194, 0.4424, 0.6921], ["Ga", 0.1133, 0.9889, 0.9191], ["Ga", 0.2419, 0.1926, 0.936], ["Lu", 0.9142, 0.1782, 0.8653], ["Ga", 0.9003, 0.5461, 0.4308], ["O", 0.4543, 0.9973, 0.9186], ["Ga", 0.9122, 0.3738, 0.6632], ["O", 0.1705, 0.0804, 0.0457], ["Lu", 0.6793, 0.7381, 0.0135], ["O", 0.6216, 0.2779, 0.4142], ["O", 0.7273, 0.8947, 0.9087], ["O", 0.7445, 0.0333, 0.2634], ["Lu", 0.6722, 0.4497, 0.4848], ["Ga", 0.1282, 0.4157, 0.3153], ["O", 0.9185, 0.1475, 0.07], ["O", 0.0787, 0.6855, 0.1175], ["Lu", 0.0689, 0.6877, 0.9214], ["O", 0.3712, 0.6275, 0.5738], ["O", 0.4262, 0.5071, 0.8414]]}, "run_times": ["r²SCAN and HSE06 on the channel's crystal in our DFT code (8 atoms): 8 s on 16 vCPUs (Intel Xeon).", "melt, quench and vibrations of the glass with PET-MAD, 6 runs (110 atoms): 928 to 1,923 s each on 4 vCPUs (Intel Xeon).", "r²SCAN relaxation of the glass in our DFT code, 6 runs (110 atoms): 192 to 613 s each on 16 vCPUs (AMD EPYC, Intel Xeon).", "levels of the glass in our DFT code, once with HSE06 and twice with dielectric-dependent PBE0, 6 runs (110 atoms): 527 to 960 s each on 16 vCPUs (AMD EPYC, Intel Xeon).", "melt and quench of the insulator on the channel with PET-MAD, 10 runs (285 atoms): 599 to 1,773 s each on 16 vCPUs (AMD EPYC, Intel Xeon).", "r²SCAN relaxation of the stack in our DFT code, 10 runs (381 atoms): 177 to 664 s each on 16 vCPUs (AMD EPYC, Intel Xeon)."]}